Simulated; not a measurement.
{"formula": "K3Ba2AmO6", "space_group": "C2/m", "property": "Bader charges", "method": {"name": "r²SCAN, with Bader's analysis of the density", "program": "our DFT code", "known_error": "In our tests on over 100 crystals, our DFT code's and VASP's mean charges of an element differed by 0.01 e in the median, and by about 0.3 e at most, in perchlorates, where our DFT code's match a calculation with all the electrons."}, "notes": ["A Bader charge is not an oxidation state: in a salt it's usually smaller, and in an alloy it also counts how the atoms share the space.", "Our own script averages the atoms' charges, and gives any maximum of the density on a bond between two like atoms of a non-metal or metalloid to those atoms.", "The values leave out spin–orbit coupling.", "The remaining notes are on the crystal's structure and ground state.", "Nearly all the compounds of Am from which the hull is built are copies of like elements' compounds, so a missing competing phase is likelier than usual.", "A partly filled 5f shell has several states in r²SCAN, and a calculation can end in one that is up to 0.1 eV per atom above the lowest, with another gap and another ranking of the magnetic orders. In our tests against measurement, r²SCAN bound trivalent americium too weakly, by about 0.8 eV for each Am atom, and tetravalent by 0.4. So it can make americium divalent where it really isn't.", "r²SCAN puts the filled 5f levels of americium too high and the empty ones too low, so the real gap may be much wider than r²SCAN's, as it was by 1.5 to 2 eV in our tests of three dioxides.", "With spin–orbit coupling a gap in r²SCAN is usually too narrow, so it needn't be nearer the real one than the gap without.", "r²SCAN can choose the wrong magnetic order, or give one to a crystal that really has none."], "caution": "The crystal's structure or ground state is in some doubt; see the notes after the results.", "values": {"mean_charges_e": {"K": 0.82, "Ba": 1.51, "Am": 2.35, "O": -1.3}, "mean_basin_volumes_Å3": {"K": 20.6, "Ba": 25.0, "Am": 15.0, "O": 17.1}}, "structure": {"cell": {"a": 6.543, "b": 11.375, "c": 6.544, "beta": 109.7}, "sites": [["K", "2a", 0, 0, 0], ["K", "4g", 0, 0.3426, 0], ["Ba", "4h", 0, 0.1674, 0.5], ["Am", "2d", 0, 0.5, 0.5], ["O", "4i", 0.2881, 0, 0.6928], ["O", "8j", 0.2033, 0.3626, 0.6987]], "relaxed_in": "r²SCAN", "starting_structure": "a guess, made by putting other elements into another crystal's structure, with its cell estimated from like compounds, by learned potentials and a fit to DFT's volumes"}, "ground_state": {"method": "r²SCAN", "program": "our DFT code", "energy_above_hull_meV_per_atom": 0, "magnetic_order": "ferromagnetic", "kind_of_order_is_decided_in_this_method": false}, "notes_on_the_results": {"notes": ["The remaining notes are on the crystal's structure and ground state.", "The ground state's moments on americium are the spins alone, without the orbital moments that spin–orbit coupling brings. The real moments on americium, and their order, may be quite different, or they may vanish.", "The magnetic order is undecided, since the lowest states are too close to rank with confidence.", "The gap depends on the order: in r²SCAN and on the same k-points, another state, with opposed spins and no net moment, has a gap that is 0.10 eV wider."]}, "run_times": {"this_property": ["Our DFT code, r²SCAN single point with Bader charges (12 atoms, 192 k-points, spin-polarised): 25 s on 16 vCPUs (Intel Xeon)."]}}